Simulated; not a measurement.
{"formula": "CaHfZn17", "space_group": "R3m", "property": "electric field gradients and quadrupole couplings", "method": {"name": "r²SCAN", "program": "dft", "known_error": "In our tests on 74 crystals, 83 quadrupole couplings of various elements lay typically 10% from the measured ones, and within 25% four times in five, though small ones can be far off."}, "notes": ["The gradients are for atoms at rest. Vzz is the tensor's principal value of largest size. A coupling is the size of eQVzz/h, for the isotope's tabulated quadrupole moment Q (Stone, IAEA, INDC(NDS)-0833, 2021). A site's number counts its element's sites in the structure's order.", "Spin–orbit coupling is left out, which can move the gradients at and beside Hf. In our tests it moved some heavy elements' by next to nothing, and Bi's in Bi₂Se₃ by over half."], "caution": "Some of these results are doubtful; see the notes after them.", "values": {"sites": {"Ca": {"Vzz_1e21_V_per_m2": 0.25, "asymmetry": 0.0, "isotope": "43Ca", "quadrupole_coupling_size_MHz": 0.25, "highest_NQR_line_MHz": 0.053}, "Hf": {"Vzz_1e21_V_per_m2": -0.08, "asymmetry": 0.0, "isotope": "177Hf", "quadrupole_coupling_size_MHz": 6.45, "highest_NQR_line_MHz": 1.38}, "Zn1": {"Vzz_1e21_V_per_m2": -3.66, "asymmetry": 0.0, "Vzz_axis": "along c (towards a neighbouring Zn)", "isotope": "67Zn", "quadrupole_coupling_size_MHz": 10.8, "highest_NQR_line_MHz": 3.24}, "Zn2": {"Vzz_1e21_V_per_m2": -1.68, "asymmetry": 0.0, "Vzz_axis": "along c (towards a neighbouring Zn)", "isotope": "67Zn", "quadrupole_coupling_size_MHz": 4.96, "highest_NQR_line_MHz": 1.49}, "Zn3": {"Vzz_1e21_V_per_m2": 2.05, "asymmetry": 0.42, "Vzz_axis": "at 90° to its shortest bond (to Zn)", "isotope": "67Zn", "quadrupole_coupling_size_MHz": 6.06, "highest_NQR_line_MHz": 1.76}, "Zn4": {"Vzz_1e21_V_per_m2": -0.9, "asymmetry": 0.56, "Vzz_axis": "at 32° to its shortest bond (to Zn)", "isotope": "67Zn", "quadrupole_coupling_size_MHz": 2.64, "highest_NQR_line_MHz": 0.752}, "Zn5": {"Vzz_1e21_V_per_m2": -1.39, "asymmetry": 0.27, "Vzz_axis": "at right angles to c", "isotope": "67Zn", "quadrupole_coupling_size_MHz": 4.09, "highest_NQR_line_MHz": 1.21}, "Zn6": {"Vzz_1e21_V_per_m2": -2.97, "asymmetry": 0.91, "Vzz_axis": "at 47° to its shortest bond (to Zn)", "isotope": "67Zn", "quadrupole_coupling_size_MHz": 8.77, "highest_NQR_line_MHz": 2.35}}}, "structure": {"cell": {"a": 8.781, "c": 12.913}, "sites": [["Ca", "3a", 0, 0, 0.0001], ["Hf", "3a", 0, 0, 0.3326], ["Zn", "3a", 0, 0, 0.5596], ["Zn", "3a", 0, 0, 0.7597], ["Zn", "9b", 0.167, 0.833, 0.1485], ["Zn", "9b", 0.1695, 0.8305, 0.4983], ["Zn", "9b", 0.1768, 0.8232, 0.8442], ["Zn", "18c", 0.035, 0.3655, 0.3307]], "relaxed_in": "r²SCAN", "starting_structure": "a calculated one from the Alexandria database"}, "ground_state": {"method": "r²SCAN", "program": "dft", "energy_above_hull_meV_per_atom": 32, "magnetic_order": "none"}, "notes_on_the_results": {"notes": ["At Zn2, a coarser mesh of k-points changes the gradient by 8%.", "At Zn4, a coarser mesh of k-points changes the gradient by 10%.", "At Zn5, a coarser mesh of k-points changes the gradient by 6%.", "At Ca and Hf, a coarser mesh of k-points may change the gradient by up to a quarter, or by 0.04 × 10²¹ V/m² where it is small.", "Where the asymmetry is near 1, Vzz's sign and axis say little."]}, "run_times": {"this_property": ["r²SCAN single point with electric field gradients, 2 runs (19 atoms): 25 s (704 k-points) and 43 s (400 k-points) on 16 vCPUs."]}}